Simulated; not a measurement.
{"formula": "C6H8MnN8O4", "space_group": "Pnnm", "property": "phonon spectrum", "method": {"name": "harmonic phonons by finite displacements in r²SCAN+rVV10", "program": "Our DFT code for the forces and phonopy 4.13 for the interpolation, with our own scripts for the force constants and sums", "known_error": "In our tests of r²SCAN, 11 of 136 crystals with a measured structure had an imaginary mode, and in 7 crystals whose lowest mode was at 20i to 73i cm⁻¹, VASP's lay within 9 cm⁻¹ of it."}, "notes": ["Its magnetic state has less symmetry than its space group, as has any distortion that comes with it, which can split modes, and where it makes two kinds of one named point, the softer is listed.", "The LO–TO splitting is from Born charges and ε∞ found by perturbation theory in our DFT code with PBEsol+U, on the crystal as relaxed in PBEsol+U, with a U of 3.9 eV on Mn, so the longitudinal modes and the highest frequency are less sure than the rest.", "The optical frequencies at Γ are without the shift of the longitudinal modes.", "The zone's boundary is listed only where a wave doubles the cell.", "A negative frequency is an imaginary one.", "Wavevectors q are in the reciprocal axes of the conventional cell.", "The remaining notes are on the crystal's structure and ground state.", "Without a U, the gap in r²SCAN+rVV10 of a compound with moments on an open d shell can be several times too narrow.", "r²SCAN+rVV10 can choose the wrong magnetic order, or give one to a crystal that really has none."], "caution": "Some of these results are doubtful; see the notes after them.", "values": {"has_imaginary_modes": null, "highest_frequency_cm-1": 3470, "optical_frequencies_at_gamma_cm-1": [-13, 29, 43, 43, 45, 55, 57, 60, 65, 76, 83, 85, 87, 92, 101, 114, 119, 122, 123, 129, 130, 145, 149, 149, 159, 164, 166, 172, 178, 186, 191, 195, 198, 201, 211, 229, 232, 238, 246, 278, 278, 284, 287, 289, 289, 354, 362, 365, 372, 390, 392, 429, 430, 431, 433, 479, 493, 505, 506, 585, 585, 638, 638, 648, 648, 693, 694, 695, 695, 697, 697, 700, 700, 788, 788, 852, 852, 861, 862, 864, 865, 898, 898, 908, 908, 909, 909, 976, 977, 977, 977, 1017, 1018, 1029, 1030, 1031, 1031, 1033, 1035, 1085, 1087, 1088, 1092, 1203, 1203, 1205, 1205, 1228, 1229, 1229, 1230, 1332, 1332, 1333, 1333, 1345, 1345, 1361, 1362, 1368, 1368, 1396, 1396, 1397, 1398, 1451, 1451, 1480, 1480, 1481, 1482, 1553, 1554, 1556, 1558, 1627, 1627, 1633, 1633, 1694, 1697, 1697, 1699, 3198, 3198, 3198, 3198, 3242, 3243, 3243, 3243, 3374, 3381, 3381, 3387, 3437, 3437, 3442, 3442], "highest_longitudinal_frequency_at_gamma_cm-1": 3470, "frequencies_at_zone_boundary_cm-1": {"q = (0, 1/2, 0)": [-11, -11, 17, 17, 45, 45, 48, 48, 53, 53, 66, 66, 70, 70, 85, 85, 96, 96, 115, 115, 127, 127, 129, 129, 148, 148, 158, 158, 168, 168, 170, 170, 193, 193, 200, 200, 204, 204, 235, 235, 242, 242, 277, 277, 287, 287, 288, 288, 357, 357, 369, 369, 391, 391, 429, 429, 432, 432, 492, 492, 506, 506, 585, 585, 638, 638, 648, 648, 693, 693, 695, 695, 697, 697, 700, 700, 788, 788, 852, 852, 862, 862, 864, 864, 898, 898, 908, 908, 909, 909, 976, 976, 977, 977, 1018, 1018, 1030, 1030, 1032, 1032, 1034, 1034, 1086, 1086, 1092, 1092, 1203, 1203, 1205, 1205, 1229, 1229, 1230, 1230, 1332, 1332, 1333, 1333, 1345, 1345, 1361, 1361, 1369, 1369, 1396, 1396, 1397, 1397, 1451, 1451, 1480, 1480, 1481, 1481, 1554, 1554, 1557, 1557, 1627, 1627, 1633, 1633, 1697, 1697, 1699, 1699, 3198, 3198, 3198, 3198, 3243, 3243, 3243, 3243, 3381, 3381, 3386, 3386, 3436, 3436, 3442, 3442], "q = (0, 1/2, 1/2)": [-3, -3, 15, 15, 46, 46, 53, 53, 56, 56, 66, 66, 81, 81, 94, 94, 100, 100, 112, 112, 123, 123, 141, 141, 146, 146, 156, 156, 168, 168, 169, 169, 186, 186, 207, 207, 208, 208, 235, 235, 243, 243, 271, 271, 279, 279, 291, 291, 364, 364, 374, 374, 394, 394, 429, 429, 433, 433, 479, 479, 506, 506, 585, 585, 645, 645, 645, 645, 693, 693, 694, 694, 698, 698, 699, 699, 792, 792, 852, 852, 863, 863, 865, 865, 901, 901, 909, 909, 910, 910, 977, 977, 977, 977, 1018, 1018, 1030, 1030, 1031, 1031, 1033, 1033, 1087, 1087, 1089, 1089, 1204, 1204, 1204, 1204, 1229, 1229, 1229, 1229, 1332, 1332, 1332, 1332, 1353, 1353, 1361, 1361, 1371, 1371, 1396, 1396, 1398, 1398, 1451, 1451, 1480, 1480, 1481, 1481, 1555, 1555, 1556, 1556, 1627, 1627, 1632, 1632, 1695, 1695, 1696, 1696, 3198, 3198, 3198, 3198, 3242, 3242, 3243, 3243, 3376, 3376, 3378, 3378, 3437, 3437, 3458, 3458], "q = (0, 0, 1/2)": [8, 8, 23, 23, 43, 43, 48, 48, 54, 54, 66, 66, 88, 88, 94, 94, 98, 98, 117, 117, 119, 119, 140, 140, 145, 145, 154, 154, 164, 164, 176, 176, 186, 186, 198, 198, 219, 219, 231, 231, 245, 245, 272, 272, 278, 278, 291, 291, 363, 363, 375, 375, 394, 394, 429, 429, 433, 433, 479, 479, 507, 507, 585, 585, 645, 645, 646, 646, 693, 693, 694, 694, 699, 699, 699, 699, 792, 792, 852, 852, 862, 862, 865, 865, 901, 901, 909, 909, 910, 910, 977, 977, 977, 977, 1017, 1017, 1030, 1030, 1030, 1030, 1033, 1033, 1087, 1087, 1089, 1089, 1203, 1203, 1204, 1204, 1228, 1228, 1230, 1230, 1332, 1332, 1332, 1332, 1353, 1353, 1362, 1362, 1371, 1371, 1396, 1396, 1398, 1398, 1451, 1451, 1480, 1480, 1481, 1481, 1554, 1554, 1556, 1556, 1627, 1627, 1632, 1632, 1695, 1695, 1696, 1696, 3198, 3198, 3198, 3198, 3242, 3242, 3243, 3243, 3376, 3376, 3378, 3378, 3437, 3437, 3458, 3458], "q = (1/2, 0, 1/2)": [24, 24, 44, 44, 58, 58, 66, 66, 71, 71, 84, 84, 92, 92, 98, 98, 104, 104, 125, 125, 126, 126, 140, 140, 143, 143, 162, 162, 166, 166, 176, 176, 184, 184, 206, 206, 228, 228, 229, 229, 264, 264, 276, 276, 277, 277, 284, 284, 359, 359, 373, 373, 406, 406, 423, 423, 424, 424, 478, 478, 502, 502, 586, 586, 641, 641, 641, 641, 694, 694, 695, 695, 702, 702, 702, 702, 785, 785, 852, 852, 862, 862, 863, 863, 901, 901, 907, 907, 907, 907, 971, 971, 972, 972, 1024, 1024, 1029, 1029, 1035, 1035, 1036, 1036, 1096, 1096, 1098, 1098, 1200, 1200, 1201, 1201, 1226, 1226, 1227, 1227, 1332, 1332, 1333, 1333, 1347, 1347, 1363, 1363, 1365, 1365, 1395, 1395, 1396, 1396, 1450, 1450, 1479, 1479, 1479, 1479, 1554, 1554, 1554, 1554, 1644, 1644, 1671, 1671, 1695, 1695, 1698, 1698, 3202, 3202, 3202, 3202, 3242, 3242, 3242, 3242, 3373, 3373, 3376, 3376, 3437, 3437, 3448, 3448], "q = (1/2, 0, 0)": [25, 25, 47, 48, 50, 50, 63, 63, 79, 79, 80, 80, 85, 85, 96, 96, 101, 101, 107, 107, 115, 115, 137, 137, 155, 155, 161, 161, 167, 167, 175, 175, 193, 193, 200, 200, 226, 226, 237, 237, 268, 268, 270, 270, 281, 281, 286, 287, 360, 360, 365, 365, 402, 402, 422, 422, 425, 425, 481, 481, 503, 503, 586, 586, 640, 640, 641, 641, 695, 695, 695, 695, 701, 701, 701, 701, 785, 785, 852, 852, 861, 861, 862, 862, 898, 898, 906, 907, 907, 907, 971, 971, 972, 972, 1025, 1025, 1030, 1030, 1035, 1035, 1037, 1037, 1096, 1096, 1099, 1099, 1200, 1200, 1201, 1201, 1226, 1226, 1227, 1227, 1333, 1333, 1333, 1333, 1343, 1343, 1363, 1363, 1364, 1364, 1395, 1395, 1396, 1396, 1450, 1450, 1479, 1479, 1479, 1479, 1554, 1554, 1555, 1555, 1642, 1642, 1675, 1675, 1696, 1696, 1701, 1701, 3202, 3202, 3202, 3202, 3242, 3242, 3242, 3242, 3373, 3374, 3379, 3380, 3437, 3437, 3442, 3442], "q = (1/2, 1/2, 0)": [25, 25, 50, 50, 53, 53, 62, 62, 78, 78, 80, 80, 87, 87, 96, 96, 101, 101, 107, 107, 111, 111, 142, 142, 145, 145, 163, 163, 171, 171, 177, 177, 188, 188, 201, 201, 230, 230, 234, 234, 267, 267, 270, 270, 283, 283, 286, 286, 360, 360, 365, 365, 402, 402, 423, 423, 424, 424, 481, 481, 503, 503, 586, 586, 640, 640, 641, 641, 695, 695, 695, 695, 701, 701, 701, 701, 785, 785, 852, 852, 861, 861, 862, 862, 898, 898, 907, 907, 907, 907, 971, 971, 972, 972, 1025, 1025, 1030, 1030, 1034, 1034, 1038, 1038, 1095, 1095, 1099, 1099, 1200, 1200, 1201, 1201, 1226, 1226, 1227, 1227, 1333, 1333, 1333, 1333, 1343, 1343, 1363, 1363, 1365, 1365, 1395, 1395, 1396, 1396, 1450, 1450, 1479, 1479, 1479, 1479, 1553, 1553, 1555, 1555, 1642, 1642, 1675, 1675, 1696, 1696, 1701, 1701, 3202, 3202, 3202, 3202, 3242, 3242, 3242, 3242, 3374, 3374, 3379, 3379, 3436, 3436, 3442, 3442], "q = (1/2, 1/2, 1/2)": [32, 32, 45, 45, 59, 59, 66, 66, 71, 71, 83, 83, 90, 90, 99, 99, 106, 106, 115, 115, 126, 126, 142, 142, 142, 142, 166, 166, 170, 170, 182, 182, 185, 185, 194, 194, 227, 227, 231, 231, 265, 265, 273, 273, 282, 282, 282, 282, 360, 360, 373, 373, 406, 406, 423, 423, 423, 423, 478, 478, 502, 502, 586, 586, 641, 641, 641, 641, 695, 695, 695, 695, 701, 701, 702, 702, 785, 785, 852, 852, 862, 862, 862, 862, 901, 901, 907, 907, 907, 907, 971, 971, 972, 972, 1024, 1024, 1030, 1030, 1033, 1033, 1037, 1037, 1095, 1095, 1098, 1098, 1200, 1200, 1201, 1201, 1226, 1226, 1227, 1227, 1332, 1332, 1333, 1333, 1347, 1347, 1363, 1363, 1365, 1365, 1395, 1395, 1396, 1396, 1450, 1450, 1479, 1479, 1479, 1479, 1553, 1553, 1555, 1555, 1644, 1644, 1671, 1671, 1695, 1695, 1698, 1698, 3202, 3202, 3202, 3202, 3242, 3242, 3242, 3242, 3373, 3373, 3375, 3375, 3437, 3437, 3448, 3448]}, "dispersion_cm-1": {"(ζ, 0, 0)": {"ζ = 0": [-13, 0, 0, 0, 29, 43, 43, 45, 55, 57, 60, 65, 76, 83, 85, 87, 92, "…", 3387, 3437, 3437, 3442, 3442], "ζ = 1/4": [4, 19, 24, 46, 48, 57, 63, 66, 69, 77, 77, 79, 80, 83, 85, "…", 3383, 3437, 3437, 3442, 3442], "ζ = 1/2": [25, 25, 47, 48, 50, 50, 63, 63, 79, 79, 80, 80, 85, 85, 96, 96, 101, 101, "…", 3380, 3437, 3437, 3442, 3442]}, "(0, ζ, 0)": {"ζ = 0": [-13, 0, 0, 0, 29, 43, 43, 45, 55, 57, 60, 65, 76, 83, 85, 87, 92, "…", 3387, 3437, 3437, 3442, 3442], "ζ = 1/4*": [-13, -6, 9, 24, 26, 45, 46, 47, 52, 59, 61, 64, 72, 84, 85, "…", 3386, 3436, 3437, 3442, 3442], "ζ = 1/2": [-11, -11, 17, 17, 45, 45, 48, 48, 53, 53, 65, 65, 70, 70, 85, 85, 96, 96, 115, 115, 127, 127, 129, 129, 148, 148, 158, 158, 168, 168, "…", 3243, 3243, 3381, 3381, 3386, 3386, 3436, 3436, 3442, 3442]}, "(0, 0, ζ)": {"ζ = 0": [-13, 0, 0, 0, 29, 43, 43, 45, 55, 57, 60, 65, 79, 83, 85, 87, 92, "…", 3387, 3437, 3437, 3442, 3470], "ζ = 1/4*": [-8, 3, 24, 31, 31, 37, 45, 49, 54, 57, 59, 71, 75, 85, 88, "…", 3382, 3437, 3437, 3449, 3466], "ζ = 1/2": [8, 8, 23, 23, 43, 43, 48, 48, 54, 54, 66, 66, 88, 88, 94, 94, 98, 98, 117, 117, 119, 119, 140, 140, 145, 145, 154, 154, 164, 164, "…", 3243, 3243, 3376, 3376, 3378, 3378, 3437, 3437, 3458, 3458]}}, "density_of_states": {"bin_width_cm-1": 200, "percent_of_modes": [22, 11, 7, 9, 10, 7, 14, 6, 5, 0, 0, 0, 0, 0, 0, 1, 6, 2], "percent_imaginary": 0.1}, "mean_frequency_cm-1": null, "zero_point_energy_meV_per_atom": null, "vibrational_entropy_J_per_K_mol_atoms": null, "isochoric_heat_capacity_J_per_K_mol_atoms": null}, "structure": {"cell": {"a": 5.598, "b": 14.326, "c": 7.051}, "sites": [["Mn", "2a", 0, 0, 0], ["C", "4f", 0, 0.5, 0.3899], ["C", "4g", 0.1597, 0.2944, 0], ["C", "4g", 0.1608, 0.7902, 0], ["O", "8h", 0.1976, 0.4898, 0.3086], ["N", "4g", 0.0239, 0.1534, 0], ["N", "4g", 0.0839, 0.7012, 0], ["N", "4g", 0.2287, 0.2069, 0], ["N", "4g", 0.2398, 0.6248, 0], ["H", "4g", 0.2758, 0.3546, 0], ["H", "4g", 0.3484, 0.8082, 0], ["H", "8h", 0.2058, 0.5847, 0.1165]], "relaxed_in": "r²SCAN+rVV10", "starting_structure": "a measured one from the Crystallography Open Database"}, "ground_state": {"method": "r²SCAN+rVV10", "program": "our DFT code", "energy_above_hull_meV_per_atom": 259, "magnetic_order": "antiferromagnetic"}, "notes_on_the_results": {"notes": ["The force constants are from frozen waves at 8 distinct wavevectors, on a superlattice that is at least 11 Å across. One more wave was calculated, where the interpolation was imaginary. One further wave was calculated apart, and the interpolation doesn't use it.", "It isn't settled whether any mode is imaginary. The lowest calculated mode is 13i cm⁻¹ at Γ. That mode's stiffness is within the calculation's noise of zero. It has 30% of its kinetic energy on O, 26% on Mn, 23% on N and 16% on C, and moves the atoms mostly along c. H moves furthest.", "The sums over the modes don't count as values, since they need every mode to be real, which is in doubt. With every imaginary mode taken as a real one of the same size, the sums over the zone give a mean frequency of 995 cm⁻¹, a zero-point energy of 185.1 meV per atom, and at 298 K an entropy of 13.2 and a heat capacity of 10.9 J/(K·mol of atoms). The lowest gap in the spectrum runs from 313 to 354 cm⁻¹.", "The forces are those of its calculated antiferromagnetic order at 0 K.", "The dispersion's lines are in the reciprocal axes of the conventional cell, and run from Γ up to the wave that doubles the primitive cell. A point with * is interpolated, which is least sure for the lowest branches, and can make a real mode imaginary. At ζ = 0 the longitudinal modes have their shift for that direction. Here the interpolation may well make the lowest modes too soft. Only the lowest and the highest modes are listed, and … stands for the rest."]}, "run_times": {"this_property": ["Our DFT code, r²SCAN+rVV10 single point, 561 runs (spin-polarised): from 39 s (108 atoms, 32 k-points) to 8.4 min (324 atoms, 15 k-points) on 16 vCPUs, summing to 21 h.", "Our DFT code, PBEsol+U single point (108 atoms, 8 k-points, spin-polarised): 21 s on 16 vCPUs (AMD EPYC).", "Our DFT code, PBEsol+U relaxation, 3 runs (108 atoms, spin-polarised): from 29 s (12 k-points, 2 steps) to 1.7 min (8 k-points, 12 steps) on 16 vCPUs (AMD EPYC), summing to 2.8 min.", "Our DFT code, PBEsol+U single point with band energies, 2 runs (108 atoms, 36 k-points, spin-polarised): 93 s (bands at 28 k-points) and 3.9 min (bands at 53 k-points) on 16 vCPUs (AMD EPYC).", "Our DFT code, PBEsol+U DFPT permittivity and Born charges with their ground state (108 atoms, 12 k-points, further k-points of its own for the field's response, spin-polarised): 2.5 min on 16 vCPUs (AMD EPYC).", "phonopy, phonon spectrum and thermal properties from given force constants (54 atoms): 46 s on 4 vCPUs (Intel Xeon).", "phonopy, phonon density of states from given force constants (54 atoms): 4 s on 4 vCPUs (Intel Xeon).", "phonopy, phonon dispersion from given force constants (54 atoms): 4 s on 4 vCPUs (Intel Xeon).", "Together these used 332 vCPU-hours."]}}